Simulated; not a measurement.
{"formula": "TbB6", "space_group": "Pm-3m", "property": "electric field gradients and quadrupole couplings", "method": {"name": "r²SCAN", "program": "our DFT code", "known_error": "In our tests on 74 crystals, 83 quadrupole couplings of various elements lay typically 10% from the measured ones, and within 25% four times in five, though small ones can be far off."}, "notes": ["The gradients are for atoms at rest. Vzz is the tensor's principal value of largest size. A coupling is the size of eQVzz/h, for the isotope's tabulated quadrupole moment Q (Stone, IAEA, INDC(NDS)-0833, 2021).", "In our tests on five metals of lanthanides with 4f in the core, each relaxed in both codes, our DFT code's and VASP's gradients at atoms other than the lanthanide and Pt differed by up to a quarter, and small ones and their asymmetries by more.", "Any hyperfine field from the 4f moments of Tb is left out.", "The remaining notes are on the crystal's structure and ground state.", "Tb is calculated as trivalent, with its 4f electrons held in the core, so their moment and levels are left out. Its PAW file is pslibrary's, regenerated with an added f projector that was set by agreement with VASP."], "structure": {"cell": {"a": 4.089}, "sites": [["Tb", "1a", 0, 0, 0], ["B", "6f", 0.1989, 0.5, 0.5]], "relaxed_in": "r²SCAN", "starting_structure": "a calculated one from the Materials Project"}, "values": {"sites": {"Tb": {"Vzz_1e21_V_per_m2": 0.0}, "B": {"Vzz_1e21_V_per_m2": -1.18, "asymmetry": 0.0, "Vzz_axis": "along ⟨100⟩ (towards a neighbouring B)", "isotope": "11B", "quadrupole_coupling_size_MHz": 1.16, "highest_NQR_line_MHz": 0.579}}}, "ground_state": {"method": "r²SCAN", "program": "our DFT code", "energy_above_hull_meV_per_atom": 5, "magnetic_order_without_4f_moments": "none"}, "notes_on_the_results": {"notes": ["Among the atoms of B, Vzz lies along 3 different directions.", "By Löwdin's projections, B's p orbital along the axis of Vzz holds 0.93 electrons, and the two across it 0.80 each on average. These counts move charge from anions to cations, so they compare only between sites with like neighbours, and to about 0.03 electron. In our tests an imbalance of under 0.2 electron followed the gradient poorly."]}, "run_times": {"this_property": ["Our DFT code, r²SCAN single point with electric field gradients, 2 runs (7 atoms): 5 s (2,916 k-points) and 8 s (5,488 k-points) on 4 vCPUs (AMD EPYC).", "Our DFT code, r²SCAN single point (7 atoms, 1,372 k-points): 4 s on 4 vCPUs (AMD EPYC).", "Together these used 68 vCPU-seconds."]}}